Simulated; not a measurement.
{"formula": "YB6", "space_group": "Pm-3m", "property": "relaxed structure and ground state", "method": {"name": "rev-vdW-DF2", "program": "VASP 6.6.1", "in_general": "The crystal is relaxed with density functional theory in VASP, a plane-wave PAW code, using rev-vdW-DF2, a nonlocal van der Waals functional, with spin. DFT starts from a learned potential's guess (PET-MAD or PET-OMat) where that lies near the starting structure, and from the starting structure too where the guess goes far. A few collinear magnetic orders are tried wherever a moment survives, and the relaxation keeps the starting symmetry unless such an order lowers it. All this is at 0 K, for perfectly ordered crystals, without zero-point energy, spin–orbit coupling or a Hubbard U. VASP gives the energies, forces and stresses, and our own optimiser moves the atoms and the cell, with the stress corrected for the finite cutoff."}, "structure": {"cell": {"a": 4.087}, "sites": [["Y", "1a", 0, 0, 0], ["B", "6f", 0.1986, 0.5, 0.5]], "relaxed_in": "rev-vdW-DF2", "starting_structure": "a calculated one from the Materials Project", "before_relaxation": {"space_group": "Pm-3m", "cell": {"a": 4.09}, "sites": [["Y", "1a", 0, 0, 0], ["B", "6f", 0.1989, 0.5, 0.5]]}}, "values": {"volume_Å3_per_atom": 9.75, "density_g_per_cm3": 3.74, "formation_energy_eV_per_atom": -0.41, "band_gap_eV": 0.0, "magnetic_order": "none"}, "notes_on_the_results": {"notes": ["Relaxed YB₆: space group Pm-3m, 7 atoms in the primitive cell, 9.75 Å³ per atom, 3.74 g/cm³", "Neighbours: Y has 24 B at 3.00 Å. B has 5 B (1 at 1.62 and 4 at 1.74 Å) and 4 Y at 3.00 Å.", "Formation energy: −0.410 eV per atom, from hcp Y (space group P6_3/mmc) and α-rhombohedral B (space group R-3m).", "Magnetism: no moments survive from a start with parallel spins.", "Band gap (rev-vdW-DF2): none, so it is a metal. The density of states at the Fermi level, averaged over about 0.1 eV, is 0.12 per eV per atom."]}, "run_times": {"this_calculation": ["VASP, rev-vdW-DF2 single point, 2 runs (7 atoms): 22 s (5×5×5 k-mesh, spin-polarised, light settings) and 3.4 min (686 k-points) on 16 vCPUs (Intel Xeon).", "The learned potential PET-OMat, finite-difference Hessian to precondition DFT's relaxation (7 atoms): 5 s on 4 vCPUs (AMD EPYC).", "VASP, rev-vdW-DF2 relaxation (7 atoms, 250 k-points, 3 steps): 76 s on 16 vCPUs (Intel Xeon).", "VASP, rev-vdW-DF2 single point with band energies (7 atoms, 686 k-points, bands at 78 k-points): 30 s on 16 vCPUs (AMD EPYC).", "Together these used 88 vCPU-minutes."]}}